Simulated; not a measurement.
{"formula": "Na2SrZnSb2", "space_group": "Pmc2_1", "property": "effective masses", "method": {"name": "r²SCAN+rVV10 without spin–orbit coupling or phonons, as the bare bands' conductivity masses, averaged over each edge's carriers at 300 K", "program": "The DFT code and BoltzTraP2 26.3.1", "known_error": "In our tests against HSE06 with spin–orbit coupling, r²SCAN's mean masses were 8% off for the electrons of 12 semiconductors and 13% off for the holes of nine, which were mostly too light."}, "notes": ["A carrier's mass is the harmonic mean over directions.", "The distance to the next band is the least at one k-point, among the states within 0.1 eV of the edge.", "Spin–orbit coupling on its heavy atoms can change the masses markedly.", "The remaining notes are on the crystal's structure and ground state.", "The ground state's two gaps alone don't show whether spin–orbit coupling has inverted the bands.", "With spin–orbit coupling a gap in r²SCAN+rVV10 is usually too narrow, unless the bands are inverted, so it needn't be nearer the real one than the gap without."], "caution": "The crystal's structure or ground state is in some doubt; see the notes after the results.", "structure": {"cell": {"a": 4.673, "b": 8.836, "c": 7.993}, "sites": [["Na", "2a", 0, 0.158, 0], ["Na", "2b", 0.5, 0.077, 0.3244], ["Sr", "2a", 0, 0.4496, 0.3492], ["Zn", "2b", 0.5, 0.3204, 0.6994], ["Sb", "2a", 0, 0.1708, 0.6188], ["Sb", "2b", 0.5, 0.3739, 0.0658]], "relaxed_in": "r²SCAN+rVV10", "starting_structure": "a calculated one, made by putting other elements into a structure from the Materials Project or the Crystallography Open Database and relaxing it with the learned potential PET-OMat"}, "values": {"electron_mass_mₑ": 0.12, "electron_masses_by_direction_mₑ": {"along a": 0.096, "along c": 0.11, "along b": 0.17}, "electron_density_of_states_mass_mₑ": 0.11, "effective_density_of_conduction_states_at_300_K_per_cm3": 9e+17, "conduction_bottom_at": "Γ", "distance_to_the_next_conduction_band_eV": 0.59, "hole_mass_mₑ": 0.42, "hole_masses_by_direction_mₑ": {"along a": 0.17, "along c": 0.82, "along b": 6.4}, "hole_density_of_states_mass_mₑ": 0.92, "effective_density_of_valence_states_at_300_K_per_cm3": 2.2e+19, "valence_top_at": "Γ", "distance_to_the_next_valence_band_eV": 0.05}, "ground_state": {"method": "r²SCAN+rVV10", "program": "dft", "energy_above_hull_meV_per_atom": 0, "magnetic_order": "none"}, "notes_on_the_results": {"notes": ["The remaining notes are on the crystal's structure and ground state.", "In r²SCAN+rVV10, a gap as narrow as this crystal's is often half the real one, or less."]}, "run_times": {"this_property": ["r²SCAN+rVV10 single point with band energies, 6 runs (12 atoms, 72 k-points): from 11 s (bands at 40 k-points) to 41 s (bands at 320 k-points) on 16 vCPUs (Intel Xeon), summing to 2.9 min.", "BoltzTraP2, band interpolation and Boltzmann transport (12 atoms, 4 bands, 565 irreducible k-points): 12 s on 4 vCPUs (Intel Xeon).", "Together these used 47 vCPU-minutes."]}}